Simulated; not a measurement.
{"formula": "LuYS3", "space_group": "Cmcm", "property": "refractive index and optical absorption", "method": {"name": "r²SCAN by independent particles, moved to HSE06's gap, without excitons, local fields, phonons or spin–orbit coupling", "program": "dft", "known_error": "In our tests on 54 crystals with direct gaps over 1.2 eV, it missed the refractive index measured below the gap by 3% on average, while Abbe numbers were about a quarter too high, and absorption near the edge was often only half the measured."}, "notes": ["The onsets share the error of HSE06's gap. In our tests on 150 semiconductors to which it gave 1 to 4 eV, HSE06 missed the measured gap by 0.3 eV on average, and was up to about 1 eV too narrow in ionic ones.", "Coordinates of k are in the reciprocal axes of the conventional cell."], "caution": "Some of these results are doubtful; see the notes after them.", "values": {"refractive_index_at_long_wavelengths": 2.55, "electronic_permittivity": 6.52, "refractive_index_at_589_nm": 2.73, "refractive_index_at_589_nm_by_polarisation": {"along a": 2.8, "along b": 2.71, "along c": 2.68}, "birefringence_at_long_wavelengths": 0.088, "birefringence_at_589_nm": 0.115, "abbe_number": null, "onset_of_direct_absorption_at_1_per_μm_eV": 2.67, "onset_above_band_gap_eV": 1.1, "onset_of_direct_absorption_at_10_per_μm_eV": 3.32, "direct_absorption_at_589_nm_per_μm": 0.037, "efficiency_of_an_ideal_solar_cell_0.5_μm_thick_by_direct_absorption_percent": 6.2}, "structure": {"cell": {"a": 3.77, "b": 12.403, "c": 9.407}, "sites": [["Lu", "4a", 0, 0, 0], ["Y", "4c", 0, 0.2509, 0.25], ["S", "4c", 0, 0.9066, 0.25], ["S", "8f", 0, 0.3566, 0.5685]], "relaxed_in": "r²SCAN", "starting_structure": "a guess, made by putting other elements into another crystal's structure, and relaxing or resizing it with learned potentials"}, "ground_state": {"method": "r²SCAN", "program": "dft", "energy_above_hull_meV_per_atom": 12, "magnetic_order": "none"}, "notes_on_the_results": {"notes": ["Every transition is moved up by 0.53 eV, which makes the least direct gap 2.02 eV, as in HSE06. The band gap in HSE06 is 1.57 eV, and without phonons nothing is absorbed between the two.", "The transition across r²SCAN's least direct gap, at a point near k = (0, 0.72, 0), is forbidden or nearly so: its Kane energy 2|p|²/m is under 0.01 eV. The first transition at that point whose mean Kane energy is 1 eV or more lies 2.03 eV higher.", "Direct absorption that is under 1 per μm, but can still matter in a thick piece, begins at the least direct gap of 2.02 eV.", "Some polarisation reaches 1 per μm at 2.54 eV, and at 2.77 eV all of them do, a spread of 0.23 eV. By axis, it is first reached at 2.77 eV along a, 2.60 eV along b and 2.54 eV along c.", "Up to 9 eV, the mean ε₂, smoothed by 0.1 eV, has a peak of 11 at 5.5 eV.", "Light of 589 nm lies above the direct gap, so the index there is the real part of a complex one, which we haven't tested and which can change fast with the wavelength. The mean index rises by 0.1810 from 656 to 486 nm, for an Abbe number of 9.6, which doesn't count, since the crystal absorbs at or near those wavelengths.", "Sunlight (AM1.5G) offers 26.7 mA/cm² above the band gap of 1.57 eV, of which a film 500 nm thick on a mirror, with no reflection at its front, absorbs 5.5 by direct transitions. With only the radiative loss of a perfect absorber with that gap, a film's efficiency would be 6.2%. With so indirect a gap a real film also absorbs with a phonon's help, as silicon does, and could be far more efficient.", "The remaining notes are on the crystal's structure and ground state.", "Only estimates put some other structures of this formula higher, so one may still be lower. They rest partly on a stored DFT result in the DFT code's r²SCAN+rVV10, shifted by a fit to the scale of the DFT code's r²SCAN, and partly on a structure that a learned potential relaxed, and DFT didn't.", "At its size, the gap in r²SCAN is typically 20 to 40% too narrow, by our tests, and can be under half the real one."]}, "run_times": {"this_property": ["HSE06 single point with band energies (10 atoms, 96 k-points, bands at 1 k-point): 26 s on 16 vCPUs (Intel Xeon).", "r²SCAN single point with independent-particle optics (10 atoms, 96 k-points, 116 bands, k·p interpolation between the k-points): 2.2 min on 4 vCPUs (Intel Xeon).", "r²SCAN single point with independent-particle optics (10 atoms, 96 k-points, 1 k-point for the optics, 35 empty bands): 17 s on 4 vCPUs (Intel Xeon).", "Together these used 17 vCPU-minutes."]}}